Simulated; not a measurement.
{"formula": "BaPd2Si4", "space_group": "I4/mmm", "property": "plasma frequency and Fermi velocity", "method": {"name": "r²SCAN", "program": "The DFT code and BoltzTraP2 26.3.1", "known_error": "In our tests on 28 metals, its plasma frequencies missed the measured ones by 13% in the median and were mostly too high, most of all in the magnets Fe and FeSn, at 1.7 and 2.6 times the measured."}, "notes": ["BoltzTraP2 interpolated the bands from 2176 irreducible k-points. The sums over the Fermi surface are at 300 K, without spin–orbit coupling. The plasma frequency is Drude's, unscreened. All electrons are taken to have one mean free path λ, which isn't calculated. Correlations that make electrons heavier are left out."], "structure": {"cell": {"a": 7.001, "c": 6.084}, "sites": [["Ba", "2a", 0, 0, 0], ["Pd", "4d", 0, 0.5, 0.25], ["Si", "8j", 0.2602, 0.5, 0]], "relaxed_in": "r²SCAN", "starting_structure": "a calculated one from the Alexandria database"}, "values": {"plasma_frequency_eV": 4.06, "rms_fermi_velocity_1e5_m_per_s": 4.89, "resistivity_times_mean_free_path_1e-16_ohm_m2": 16.3, "lowest_plasma_frequency_eV": 3.59, "highest_plasma_frequency_eV": 4.27, "resistivity_times_mean_free_path_along_best_axis_1e-16_ohm_m2": 15.2, "resistivity_times_mean_free_path_along_worst_axis_1e-16_ohm_m2": 19.1}, "ground_state": {"method": "r²SCAN", "program": "dft", "energy_above_hull_meV_per_atom": 95, "magnetic_order": "none"}, "notes_on_the_results": {"notes": ["The plasma frequency is 4.27 eV in the ab plane and 3.59 along c, with a root mean square of 4.06. On their own k-mesh, these sums have 0.56 states per eV and atom at the Fermi level.", "The resistivity times λ is 15.2 × 10⁻¹⁶ Ω m² in the ab plane and 19.1 along c, with a harmonic mean of 16.3."]}, "run_times": {"this_property": ["r²SCAN single point with band energies, 2 runs (7 atoms, 7×7×7 k-mesh): 11 s (bands at 59 k-points) and 14 s (bands at 138 k-points) on 4 vCPUs (AMD EPYC).", "r²SCAN single point with band energies, 8 runs (7 atoms, 7×7×7 k-mesh): from 7 s (bands at 320 k-points) to 16 s (bands at 1,088 k-points) on 16 vCPUs, summing to 73 s.", "BoltzTraP2, band interpolation and Boltzmann transport, 5 runs (7 atoms, 5 bands): from 6 s (59 irreducible k-points) to 34 s (2,176 irreducible k-points) on 4 vCPUs (Intel Xeon), summing to 64 s.", "Together these used 25 vCPU-minutes."]}}